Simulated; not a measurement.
{"formula": "CaMn6As4", "space_group": "P-6m2", "property": "plasma frequency and Fermi velocity", "method": {"name": "r²SCAN", "program": "The DFT code and BoltzTraP2 26.3.1", "known_error": "In our tests on 28 metals, its plasma frequencies missed the measured ones by 13% in the median and were mostly too high, most of all in the magnets Fe and FeSn, at 1.7 and 2.6 times the measured."}, "notes": ["BoltzTraP2 interpolated the bands from 3876 irreducible k-points. The sums over the Fermi surface are at 300 K, without spin–orbit coupling. The plasma frequency is Drude's, unscreened. All electrons are taken to have one mean free path λ, which isn't calculated. Correlations that make electrons heavier are left out.", "These are the figures of the magnetic order that is given, and can change much with that order.", "The remaining notes are on the crystal's structure and ground state.", "A non-collinear magnetic order, of which none was calculated, may be lower.", "r²SCAN can give a metal moments that are too large, or that the real one lacks, and can choose the wrong order.", "r²SCAN's large moments on Mn made several metals' volumes over 5% too large in our tests."], "caution": "Some of these results are doubtful; see the notes after them.", "structure": {"cell": {"a": 7.5, "c": 3.903}, "sites": [["Ca", "1a", 0, 0, 0], ["Mn", "3j", 0.5409, 0.4591, 0], ["Mn", "3k", 0.2036, 0.7964, 0.5], ["As", "1c", "1/3", "2/3", 0], ["As", "3k", 0.8221, 0.1779, 0.5]], "relaxed_in": "r²SCAN", "starting_structure": "a calculated one from the Alexandria database"}, "values": {"plasma_frequency_eV": 0.85, "rms_fermi_velocity_1e5_m_per_s": 2.21, "resistivity_times_mean_free_path_1e-16_ohm_m2": 166, "lowest_plasma_frequency_eV": 0.53, "highest_plasma_frequency_eV": 1.27, "resistivity_times_mean_free_path_along_best_axis_1e-16_ohm_m2": 80.1, "resistivity_times_mean_free_path_along_worst_axis_1e-16_ohm_m2": 359, "spin_polarisation_of_current_percent": 100}, "ground_state": {"method": "r²SCAN", "program": "dft", "energy_above_hull_meV_per_atom": 92, "magnetic_order": "ferrimagnetic", "kind_of_order_is_decided_in_this_method": false}, "notes_on_the_results": {"notes": ["The plasma frequency is 0.53 eV in the ab plane and 1.27 along c, with a root mean square of 0.85.", "The resistivity times λ is 359 × 10⁻¹⁶ Ω m² in the ab plane and 80.1 along c, with a harmonic mean of 166.", "The mean plasma frequency is 0.85 eV for the spin of the positive moments and 0.01 eV for the spin of the negative moments, which add in squares. In these sums the two spins have 0.10 and 0.00 states per eV and atom. With one relaxation time, the current's spin polarisation is 100%, in favour of the spin of the positive moments.", "In this method it has few carriers, whose number rests on a slight overlap of the bands, so these figures are only rough.", "The remaining notes are on the crystal's structure and ground state.", "The magnetic order is undecided, since the lowest states are too close to rank with confidence.", "The ground state's bands, in r²SCAN, touch or overlap only slightly, and that functional can close a real gap."]}, "run_times": {"this_property": ["r²SCAN single point with band energies, 18 runs (11 atoms, 624 k-points, spin-polarised): from 24 s (bands at 49 k-points) to 2.0 min (bands at 646 k-points) on 16 vCPUs, summing to 18 min.", "BoltzTraP2, band interpolation and Boltzmann transport, 5 runs (11 atoms, 12 bands): from 3 s (49 irreducible k-points) to 22 s (1,464 irreducible k-points) on 4 vCPUs (AMD EPYC), summing to 39 s.", "BoltzTraP2, band interpolation and Boltzmann transport (11 atoms, 12 bands, 3,876 irreducible k-points): 1.9 min on 32 vCPUs (AMD EPYC).", "Together these used 6.0 vCPU-hours."]}}